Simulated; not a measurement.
{"formula": "LiCa2MnH6", "space_group": "Fm-3m", "property": "spin–orbit splittings at the band edges", "method": {"name": "r²SCAN with spin–orbit coupling", "program": "dft", "known_error": "In our tests on 11 semiconductors with no atom heavier than tellurium, r²SCAN's split-off energies were typically 5% under the measured ones (in Carrier and Wei, arXiv:cond-mat/0403409), while its gaps are usually too narrow, and its spin splittings have had only one test against measurement (Sakano et al., arXiv:1205.3005)."}, "notes": ["The bands, and so the gap, were made self-consistent with spin–orbit coupling, with no atom moved.", "The crystal has an inversion, which with time reversal keeps every level twofold, so no band's spins are split.", "The remaining notes are on the crystal's structure and ground state.", "The gap in r²SCAN is typically 20 to 30% too narrow, by our tests."], "values": {"r²SCAN_gap_without_the_coupling_eV": 1.83, "r²SCAN_gap_with_the_coupling_eV": 1.82, "valence_top_at": "X", "conduction_bottom_at": "X", "valence_spin_splitting_meV": 0, "valence_spin_splitting_coefficient_α_eV_Å": 0, "conduction_spin_splitting_meV": 0, "conduction_spin_splitting_coefficient_α_eV_Å": 0}, "structure": {"cell": {"a": 7.117}, "sites": [["Li", "4a", 0, 0, 0], ["Ca", "8c", 0.25, 0.25, 0.25], ["Mn", "4b", 0.5, 0.5, 0.5], ["H", "24e", 0.2634, 0, 0]], "relaxed_in": "r²SCAN", "starting_structure": "a calculated one from the Open Quantum Materials Database"}, "ground_state": {"method": "r²SCAN", "program": "dft", "energy_above_hull_meV_per_atom": 0, "magnetic_order": "none"}, "notes_on_the_results": {"notes": ["Without the coupling, the valence edge at W has three levels within 265 meV. With it, the second pair of levels there lies 255 meV lower than the first, and the third 283 meV lower. The closest fit to one threefold level has a split-off energy of 45 meV. That doesn't count as a value, since unrelated levels can fit so small an energy by chance.", "Without the coupling, the conduction edge isn't a threefold level that lies clear of the other bands, so it gets no split-off energy."]}, "run_times": {"this_property": ["r²SCAN+SOC single point with band energies (10 atoms, 5×5×5 k-mesh, with a search for the band edges over many further k-points): 6 s on 16 vCPUs (Intel Xeon)."]}}